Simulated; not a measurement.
{"formula": "Sc6C2O3N", "space_group": "C2/m", "property": "relaxed structure and formation energy", "method": {"name": "r²SCAN", "program": "dft", "known_error": "On compounds other than oxides and halides in our tests, it missed measured formation enthalpies by 0.06 eV per atom and volumes by 1.6% on average. Its competing phases and elements may have used one too. Put on one zero, their energies agreed within 0.13 meV per atom in nine of ten, but about one magnetic run in fifty ended in another state."}, "notes": ["A learned potential took the relaxation's first steps, and DFT finished it. No distortion of lower symmetry was looked for, except any that an order of spins or orbitals brings, so the crystal may be unstable against one.", "The hull is built from a list of measured and predicted phases of these elements, in the same method. Most of those were relaxed by a learned potential and then loosely by DFT, which in a few left the potential's cell as it was.", "In our tests the cohesive energies of 22 transition metals missed by 0.4 eV per atom on average, and a compound carries its elements' errors in proportion.", "The states at the Fermi level are averaged over about 0.1 eV.", "A label such as Sc1 counts that element's sites, in the structure's order.", "The formation energy is relative to hcp Sc (ferromagnetic in r²SCAN, unlike the real metal; the moments lower that metal by about 40 meV per Sc atom), graphite, O₂ molecules and N₂ molecules.", "Our list of phases has no other structure of this formula, so none was compared."], "structure": {"cell": {"a": 5.553, "b": 9.621, "c": 5.554, "beta": 109.44}, "sites": [["Sc", "4i", 0.2462, 0, 0.2391], ["Sc", "8j", 0.2465, 0.3333, 0.2397], ["C", "4g", 0, 0.1668, 0], ["O", "2c", 0, 0, 0.5], ["O", "4h", 0, 0.3341, 0.5], ["N", "2b", 0, 0.5, 0]], "relaxed_in": "r²SCAN", "before_relaxation": {"source": "a calculated one from the Alexandria database", "space_group": "C2/m", "cell": {"a": 5.582, "b": 9.663, "c": 5.589, "beta": 109.45}, "sites": [["Sc", "4i", 0.2461, 0, 0.2388], ["Sc", "8j", 0.2465, 0.3333, 0.2392], ["C", "4g", 0, 0.1668, 0], ["O", "2c", 0, 0, 0.5], ["O", "4h", 0, 0.3339, 0.5], ["N", "2b", 0, 0.5, 0]]}}, "values": {"formation_energy_eV_per_atom": -2.374, "energy_above_hull_meV_per_atom": 0, "cohesive_energy_eV_per_atom": 6.77, "band_gap_eV": 0.0, "states_at_fermi_level_per_eV_per_atom": 0.15, "unenhanced_sommerfeld_coefficient_mJ_per_K2_per_mol_of_atoms": 0.34, "density_g_per_cm3": 4.22, "volume_Å3_per_atom": 11.66, "magnetic_order": "none", "dimensions_of_bonding": 3, "is_polar": false, "nearest_neighbours_Å": {"Sc–C": 2.24, "Sc–N": 2.24, "Sc–O": 2.3}, "neighbours": {"Sc1": "1 N at 2.24 Å, 2 C at 2.24 Å and 3 O at 2.30 Å [ScNC₂O₃ octahedron]", "Sc2": "2 C at 2.24 Å, 1 N at 2.24 Å and 3 O at 2.30 Å [ScC₂NO₃ octahedron]", "C": "6 Sc at 2.24 Å", "O1": "6 Sc at 2.30 Å", "O2": "6 Sc at 2.30 Å", "N": "6 Sc at 2.24 Å"}, "shortest_distances_of_other_pairs_Å": {"Sc–Sc": 3.11}, "lowest_mixture_of_other_formulas": [{"formula": "Sc8C3O4N", "space_group": "R-3m", "share_of_atoms": 0.727, "formation_energy_eV_per_atom": -2.314, "structure_is_from": "Alexandria"}, {"formula": "Sc3CO2", "space_group": "Immm", "share_of_atoms": 0.182, "formation_energy_eV_per_atom": -2.558, "structure_is_from": "Alexandria"}, {"formula": "Sc6ON5", "space_group": "C2/m", "share_of_atoms": 0.091, "formation_energy_eV_per_atom": -2.419, "structure_is_from": "Alexandria"}], "energy_above_that_mixture_meV_per_atom": -6}, "notes_on_the_results": {"notes": ["Through its 2 C, 3 O and 1 N, each Sc shares edges with 12 Sc, and corners with 6 Sc (Sc–N/C/O–Sc 180°).", "The relaxed crystal is itself among the listed phases, one from Alexandria.", "No lower state came from starting with parallel spins."]}, "run_times": {"relaxation_and_ground_state": ["The learned potential PET-MAD, first guess at the structure, which DFT may not use (12 atoms): 14 s on 4 vCPUs (Intel Xeon).", "r²SCAN single point, 2 runs (12 atoms): 13 s (4×4×4 k-mesh, spin-polarised) and 18 s (294 k-points, light settings) on 4 vCPUs (AMD EPYC).", "r²SCAN single point, 3 runs (12 atoms): from 8 s (294 k-points, spin-polarised, light settings) to 14 s (600 k-points) on 16 vCPUs (AMD EPYC), summing to 32 s.", "r²SCAN relaxation, 2 runs (12 atoms): 15 s (256 k-points, 5 steps) and 18 s (600 k-points, 4 steps) on 16 vCPUs (AMD EPYC).", "r²SCAN single point with band energies (12 atoms, 288 k-points, bands at 452 k-points): 18 s on 16 vCPUs (AMD EPYC).", "Together these used 25 vCPU-minutes."]}}